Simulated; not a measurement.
{"formula": "C18H14ClF3O2", "space_group": "P2_1", "property": "electric field gradients and quadrupole couplings", "method": {"name": "r²SCAN+rVV10", "program": "dft", "known_error": "In our tests on 74 crystals, 83 quadrupole couplings of various elements lay typically 10% from the measured ones, and within 25% four times in five, though small ones can be far off."}, "notes": ["The gradients are for atoms at rest. Vzz is the tensor's principal value of largest size. A coupling is the size of eQVzz/h, for the isotope's tabulated quadrupole moment Q (Stone, IAEA, INDC(NDS)-0833, 2021). A site's number counts its element's sites in the structure's order.", "Our tests had no ²H. Where water or a CH₃, NH₃ or NH₄ group turns, a measured coupling is an average, and can be far smaller.", "The remaining notes are on the crystal's structure and ground state.", "In a crystal of molecules, the gap in r²SCAN+rVV10 was typically 35 to 45% narrower than by G₀W₀ in our tests."], "caution": "Some of these results are doubtful; see the notes after them.", "structure": {"cell": {"a": 6.119, "b": 7.292, "c": 17.195, "beta": 94.47}, "sites": [["C", "2a", 0.0061, 0, 0.4324], ["C", "2a", -0.0057, 0.4675, 0.7133], ["C", "2a", 0.0529, 0.7857, 0.2469], ["C", "2a", 0.0732, 0.6329, 0.9158], ["C", "2a", 0.0865, 0.6278, 0.7688], ["C", "2a", 0.0961, 0.4834, 0.4986], ["C", "2a", 0.0979, 0.4397, 0.638], ["C", "2a", 0.1477, 0.1955, 0.2424], ["C", "2a", 0.1734, 0.6042, 0.9903], ["C", "2a", 0.182, 0.5872, 0.8503], ["C", "2a", 0.2319, 0.7603, 0.7269], ["C", "2a", 0.3037, 0.4056, 0.5007], ["C", "2a", 0.3065, 0.3618, 0.6387], ["C", "2a", 0.3842, 0.531, 0.0013], ["C", "2a", 0.3912, 0.5107, 0.8609], ["C", "2a", 0.4099, 0.3443, 0.5702], ["C", "2a", 0.4976, 0.5052, 0.0809], ["C", "2a", 0.4901, 0.4829, 0.9351], ["H", "2a", 0.0154, 0.5311, 0.4439], ["H", "2a", 0.0885, 0.1946, 0.0908], ["H", "2a", 0.0873, 0.6428, 0.0407], ["H", "2a", 0.1671, 0.062, 0.4332], ["H", "2a", 0.154, 0.8024, 0.6703], ["H", "2a", 0.2635, 0.8808, 0.7633], ["H", "2a", 0.4091, 0.5714, 0.1258], ["H", "2a", 0.3883, 0.6961, 0.7177], ["H", "2a", 0.3463, 0.9249, 0.0577], ["H", "2a", 0.3919, 0.3156, 0.6927], ["H", "2a", 0.3362, 0.061, 0.9166], ["H", "2a", 0.4283, 0.7844, 0.4292], ["H", "2a", 0.4882, 0.8597, 0.9044], ["H", "2a", 0.4791, 0.4748, 0.8107], ["O", "2a", 0.2168, 0.0626, 0.2963], ["O", "2a", 0.2541, 0.319, 0.2208], ["Cl", "2a", 0.4341, 0.3811, 0.4153], ["F", "2a", 0.1302, 0.1929, 0.7753], ["F", "2a", 0.1635, 0.8112, 0.1833], ["F", "2a", 0.1777, 0.6786, 0.2961]], "relaxed_in": "r²SCAN+rVV10", "starting_structure": "a measured one from the Crystallography Open Database"}, "values": {"sites": {"C1": {"Vzz_1e21_V_per_m2": 2.94, "asymmetry": 0.13}, "C2": {"Vzz_1e21_V_per_m2": 3.67, "asymmetry": 0.28}, "C3": {"Vzz_1e21_V_per_m2": -4.02, "asymmetry": 0.03}, "C4": {"Vzz_1e21_V_per_m2": 2.85, "asymmetry": 0.14}, "C5": {"Vzz_1e21_V_per_m2": 1.6, "asymmetry": 0.27}, "C6": {"Vzz_1e21_V_per_m2": 2.51, "asymmetry": 0.21}, "C7": {"Vzz_1e21_V_per_m2": 1.84, "asymmetry": 0.97}, "C8": {"Vzz_1e21_V_per_m2": -3.87, "asymmetry": 0.75}, "C9": {"Vzz_1e21_V_per_m2": 2.67, "asymmetry": 0.2}, "C10": {"Vzz_1e21_V_per_m2": -1.92, "asymmetry": 0.83}, "C11": {"Vzz_1e21_V_per_m2": 1.57, "asymmetry": 0.21}, "C12": {"Vzz_1e21_V_per_m2": -3.58, "asymmetry": 0.6}, "C13": {"Vzz_1e21_V_per_m2": 2.82, "asymmetry": 0.08}, "C14": {"Vzz_1e21_V_per_m2": 3.25, "asymmetry": 0.21}, "C15": {"Vzz_1e21_V_per_m2": 2.69, "asymmetry": 0.22}, "C16": {"Vzz_1e21_V_per_m2": 2.65, "asymmetry": 0.21}, "C17": {"Vzz_1e21_V_per_m2": 0.82, "asymmetry": 0.29}, "C18": {"Vzz_1e21_V_per_m2": 2.77, "asymmetry": 0.13}, "H1": {"Vzz_1e21_V_per_m2": 2.87, "asymmetry": 0.06, "isotope": "2H", "quadrupole_coupling_size_MHz": 0.198, "highest_NQR_line_MHz": 0.152}, "H2": {"Vzz_1e21_V_per_m2": 2.84, "asymmetry": 0.07, "isotope": "2H", "quadrupole_coupling_size_MHz": 0.196, "highest_NQR_line_MHz": 0.151}, "H3": {"Vzz_1e21_V_per_m2": 2.86, "asymmetry": 0.07, "isotope": "2H", "quadrupole_coupling_size_MHz": 0.198, "highest_NQR_line_MHz": 0.152}, "H4": {"Vzz_1e21_V_per_m2": 2.84, "asymmetry": 0.05, "isotope": "2H", "quadrupole_coupling_size_MHz": 0.197, "highest_NQR_line_MHz": 0.15}, "H5": {"Vzz_1e21_V_per_m2": 2.77, "asymmetry": 0.05, "isotope": "2H", "quadrupole_coupling_size_MHz": 0.191, "highest_NQR_line_MHz": 0.146}, "H6": {"Vzz_1e21_V_per_m2": 2.82, "asymmetry": 0.04, "isotope": "2H", "quadrupole_coupling_size_MHz": 0.195, "highest_NQR_line_MHz": 0.148}, "H7": {"Vzz_1e21_V_per_m2": 2.84, "asymmetry": 0.05, "isotope": "2H", "quadrupole_coupling_size_MHz": 0.196, "highest_NQR_line_MHz": 0.149}, "H8": {"Vzz_1e21_V_per_m2": 2.8, "asymmetry": 0.05, "isotope": "2H", "quadrupole_coupling_size_MHz": 0.194, "highest_NQR_line_MHz": 0.148}, "H9": {"Vzz_1e21_V_per_m2": 2.86, "asymmetry": 0.06, "isotope": "2H", "quadrupole_coupling_size_MHz": 0.198, "highest_NQR_line_MHz": 0.151}, "H10": {"Vzz_1e21_V_per_m2": 2.87, "asymmetry": 0.07, "isotope": "2H", "quadrupole_coupling_size_MHz": 0.199, "highest_NQR_line_MHz": 0.152}, "H11": {"Vzz_1e21_V_per_m2": 2.81, "asymmetry": 0.04, "isotope": "2H", "quadrupole_coupling_size_MHz": 0.194, "highest_NQR_line_MHz": 0.148}, "H12": {"Vzz_1e21_V_per_m2": 2.88, "asymmetry": 0.06, "isotope": "2H", "quadrupole_coupling_size_MHz": 0.199, "highest_NQR_line_MHz": 0.152}, "H13": {"Vzz_1e21_V_per_m2": 2.77, "asymmetry": 0.03, "isotope": "2H", "quadrupole_coupling_size_MHz": 0.191, "highest_NQR_line_MHz": 0.145}, "H14": {"Vzz_1e21_V_per_m2": 2.89, "asymmetry": 0.07, "isotope": "2H", "quadrupole_coupling_size_MHz": 0.2, "highest_NQR_line_MHz": 0.153}, "O1": {"Vzz_1e21_V_per_m2": 14.2, "asymmetry": 0.66, "isotope": "17O", "quadrupole_coupling_size_MHz": 8.77, "highest_NQR_line_MHz": 2.45}, "O2": {"Vzz_1e21_V_per_m2": -13.1, "asymmetry": 0.18, "isotope": "17O", "quadrupole_coupling_size_MHz": 8.11, "highest_NQR_line_MHz": 2.42}, "Cl": {"Vzz_1e21_V_per_m2": 35.2, "asymmetry": 0.12, "Vzz_axis": "towards a neighbouring C", "isotope": "35Cl", "quadrupole_coupling_size_MHz": 69.5, "highest_NQR_line_MHz": 34.8}, "F1": {"Vzz_1e21_V_per_m2": 27.4, "asymmetry": 0.02}, "F2": {"Vzz_1e21_V_per_m2": 27.3, "asymmetry": 0.01}, "F3": {"Vzz_1e21_V_per_m2": 27.3, "asymmetry": 0.05}}}, "ground_state": {"method": "r²SCAN+rVV10", "program": "dft", "energy_above_hull_meV_per_atom": 232, "magnetic_order": "none"}, "notes_on_the_results": {"notes": ["Among the atoms of Cl, Vzz lies along 2 different directions.", "By Löwdin's projections, Cl's p orbital along the axis of Vzz holds 1.27 electrons, and the two across it 1.94 each on average. These counts move charge from anions to cations, so they compare only between sites with like neighbours, and to about 0.03 electron. In our tests such counts followed large changes of a gradient, but not always those of about 10%.", "Where the asymmetry is near 1, Vzz's sign and axis say little.", "The remaining notes are on the crystal's structure and ground state.", "Its volume ends 6% smaller than in the measured structure from which it began. The calculation leaves out thermal and zero-point expansion."]}, "run_times": {"this_property": ["r²SCAN+rVV10 single point with electric field gradients (76 atoms, 60 k-points): 49 s on 16 vCPUs (Intel Xeon).", "r²SCAN+rVV10 single point (76 atoms, 60 k-points): 81 s on 16 vCPUs (Intel Xeon).", "Together these used 35 vCPU-minutes."]}}